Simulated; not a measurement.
{"step": "Ru(acac)3* + O* → Ru(acac)2* + CH3C(O)2CHC(CH3)O*", "abbreviations": {"acac": "acetylacetonate, C5H7O2"}, "face": "Ru(0001)", "about": "Part of a network of reactions for the thermal atomic layer deposition of Ru on itself. The slab was cut from the crystal at rev-vdW-DF2's lattice (a = 2.711, c = 4.276 Å), and is 6.4 Å thick, with its lowest 50% of atoms held. In rev-vdW-DF2's tests of this slab with Cl, CO and an adatom, a finer k-mesh than the energies' moved an energy of adsorption by up to 0.01 eV (0.5%), a wider cell (where the site was the same) by 0.01 eV (0.6%), and more held layers by 0.07 eV (3.3%), where the percentages are of those energies' mean size.", "method": "Plane-wave PAW DFT in our DFT code. rev-vdW-DF2 made the structures and vibrations, from starts that learned potentials proposed, and r²SCAN+rVV10, optB88-vdW and RPBE are single points on those structures. optB88-vdW is close kin to rev-vdW-DF2, so their agreement shows little, and RPBE has no dispersion, so it binds large fragments too weakly. A star marks what is adsorbed. Each fragment is alone in its cell on a clean face, where a film that grows is crowded and rough. Energies are electronic, with no zero-point energy unless they say so. The slab is Ru100, with its lowest 50 atoms held, in a cell of 1.59 nm² by 27.5 Å, with a dipole correction. Its k-mesh is 2×2 shifted for structures and 3×3 shifted for energies, which are extrapolated from a Gaussian smearing of 0.2 eV. Each energy had a search for lower electronic states. rev-vdW-DF2's also tested for a magnet, and the other methods have spin only where it found one. Wavenumbers are with the slab held still, so by the reduced mass the stretch of a bond to one of its atoms is too low, by up to about half where that atom is much the lighter. Reactants and products are each at their lowest found, and apart, from runs that aren't among those timed here. For a metal complex that any cycle doses, a whole silane, H2, O2, O3 and N2O, that is only among the forms in which it lands from the gas. Atoms count as bonded within 1.22 times the sum of their covalent radii plus 0.1 Å, and hollows of different stacking aren't told apart.", "search": "The learned potential PET-MAD began 64 scans, and refined the lowest. Another learned potential climbed from 32 copies of the lowest tops. DFT tried 1 of the lowest paths, and a lower one may exist. Moves between sites and conformers are taken to be faster than the step. One calculator jumped between all these structures, which is the likely cause of any warning on its trajectory's energy.", "known_errors": ["Against 15 barriers of small molecules on Ru, Rh, Ir and NiAl, derived from measurements (three are those of functionals that match molecular beams, one of them RPBE), the mean absolute error was 0.41 eV (46% of the mean size) in rev-vdW-DF2, 0.50 (55%) in r²SCAN+rVV10, 0.35 (39%) in optB88-vdW and 0.16 (18%) in RPBE. On average rev-vdW-DF2 put the 7 from the gas 0.56 eV (77%) too low, the 5 splittings on the surface 0.29 eV (31%) too low and the 3 recombinations 0.28 eV (22%) too high. In rev-vdW-DF2, 29 differences between them of over 0.2 eV (0.87 on average) were 58% off, and 86% had the right sign. So rev-vdW-DF2 missed our pass mark (0.2 eV and 25%, with differences under 50% off and 85% right in sign). RPBE met it. Trends between faces are barely tested. No measured case had a halogen, a precursor or a large ligand, or was on Mo or a silicide.", "In all 26 whole reactions that were checked against tabulated enthalpies (of metal halides, carbonyls and RuO₄), all four methods put the way from the gaseous precursor to the film too far uphill, by a mean 1.6 to 1.9 eV a molecule (47% to 57% of the mean size). Their spread doesn't show this error, and how it's shared among the steps is unknown.", "A random 162 steps were searched again on PET-MAD alone, about three times as hard and from another seed. In rev-vdW-DF2 its top was over 0.1 eV lower (about 14% of a typical barrier) in 24, and that much higher in 11. Only 10 of the lower ones were converged saddles that lead to the products, and those were at most 0.5 eV lower.", "As a test of the program alone, VASP made r²SCAN+rVV10 single points on the same structures for 1099 steps of smaller fragments without spin. Its barriers differed from our DFT code's by a mean 0.004 eV (0.6% of their mean size), and by at most 0.03."], "outcome": "The top is a saddle that was converged on DFT's forces, with a negative curvature along its mode. DFT relaxations from its two sides gave the structures before and after it. Those could stop at 0.05 eV/Å, so either may be a shelf and no true minimum. It's the highest point of a path of several stages, not all of which DFT followed.", "top_above_the_reactants_eV": {"rev-vdW-DF2": 1.15, "r²SCAN+rVV10": 1.1, "optB88-vdW": 1.14, "RPBE": 1.48, "range": "0.38 eV, 31% of their mean size (0.05 eV without RPBE)"}, "reaction_energy_eV": {"rev-vdW-DF2": -0.59, "r²SCAN+rVV10": -0.74, "optB88-vdW": -0.33, "RPBE": 0.31, "range": "1.05 eV, 213% of their mean size (0.41 eV without RPBE)", "signs": "differ, but only by RPBE's"}, "rates": {"about": "By transition-state theory, at kT/h over the highest in free energy of the top and the two sides, with no tunnelling, diffusion or count of equivalent paths. Where two fragments meet, a constant is per site, and is to be multiplied by both coverages. The adsorbate's atoms vibrate harmonically on a rigid slab, with imaginary modes and those under 50 cm⁻¹ raised to that, which understates the entropy of what is loosely bound.", "°C": [200, 300, 400], "forward": {"rev-vdW-DF2_zero_point_change_to_the_top_eV": -0.03, "rev-vdW-DF2_prefactor_over_the_top_at_300_°C_per_s": "5.9e+12", "log10_rate_constant_per_s": {"rev-vdW-DF2": [0.8, 2.9, 4.4], "r²SCAN+rVV10": [1.3, 3.3, 4.8], "optB88-vdW": [0.9, 3.0, 4.5], "RPBE": [-2.7, 0.0, 2.0], "range": [4.0, 3.3, 2.8], "range_without_RPBE": [0.5, 0.4, 0.4]}}, "backward": {"rev-vdW-DF2_zero_point_change_to_the_top_eV": 0.03, "rev-vdW-DF2_prefactor_over_the_top_at_300_°C_per_s": "7.4e+14", "log10_rate_constant_per_s": {"rev-vdW-DF2": [-4.1, -0.7, 1.7], "r²SCAN+rVV10": [-5.0, -1.5, 1.0], "optB88-vdW": [-1.1, 1.7, 3.7], "RPBE": [2.0, 4.4, 6.0], "range": [7.0, 5.9, 5.0], "range_without_RPBE": [3.9, 3.2, 2.7]}}}, "in_rev-vdW-DF2": {"apart": {"Ru(acac)3*": "Ru to 1 Ru; C to 1 Ru (×5); O to 1 Ru (×3)", "O*": "O to 3 Ru", "Ru(acac)2*": "Ru to 3 Ru; C to 1 Ru (×6); O to 1 Ru (×4)", "CH3C(O)2CHC(CH3)O*": "O to 1 Ru (×3); C to 1 Ru"}, "along_the_path": {"before": {"eV_against_the_top_on_the_structures_mesh": -2.26, "parting_Ru1–O15_Å": 2.06, "forming_C6–O44_Å": 3.89, "bonded": "Ru to 3 Ru; C to 1 Ru (×5); O to 1 Ru (×5); C to 3 Ru; O to 3 Ru"}, "top": {"eV_against_the_top_on_the_structures_mesh": 0.0, "parting_Ru1–O15_Å": 2.08, "forming_C6–O44_Å": 1.65, "bonded": "Ru to 2 Ru; O to 1 Ru (×5); C to 1 Ru (×4); O to 3 Ru"}, "after": {"eV_against_the_top_on_the_structures_mesh": -0.01, "parting_Ru1–O15_Å": 2.07, "forming_C6–O44_Å": 1.5, "bonded": "Ru to 3 Ru; O to 1 Ru (×5); C to 1 Ru (×4); O to 2 Ru"}}, "at_the_top": {"bonds_to_the_slab_Å": {"Ru1–Ru(s)": [2.57, 2.73], "O7–Ru(s)": [2.09], "C8–Ru(s)": [2.17], "O15–Ru(s)": [2.23], "O21–Ru(s)": [2.27], "C34–Ru(s)": [2.16], "O35–Ru(s)": [2.11], "C36–Ru(s)": [2.28], "C38–Ru(s)": [2.27], "O43–Ru(s)": [2.22], "O44–Ru(s)": [1.99, 2.18, 2.26]}, "own_bonds_Å": {"C2–C6": 1.52, "C6–O7": 1.33, "C6–C8": 1.58, "C8–C10": 1.48, "C10–C11": 1.49, "Ru1–O15": 2.08, "C10–O15": 1.28, "C16–C20": 1.49, "Ru1–O21": 2.05, "C20–O21": 1.3, "C20–C22": 1.4, "C22–C24": 1.41, "C24–C25": 1.51, "Ru1–O29": 2.06, "C24–O29": 1.28, "C30–C34": 1.51, "Ru1–O35": 2.02, "C34–O35": 1.43, "C34–C36": 1.48, "C36–C38": 1.43, "C38–C39": 1.51, "Ru1–O43": 2.05, "C38–O43": 1.38, "C6–O44": 1.65}, "bader_charge_e": -2.0, "bader_charges_e": {"Ru1": 1.14, "C2": 0.03, "C6": 0.89, "O7": -1.06, "C8": -0.18, "C10": 0.76, "C11": 0.01, "O15": -1.1, "C16": 0.01, "C20": 0.69, "O21": -1.1, "C22": -0.05, "C24": 0.74, "C25": 0.02, "O29": -1.09, "C30": 0.03, "C34": 0.34, "O35": -0.97, "C36": -0.12, "C38": 0.46, "C39": 0.03, "O43": -1.02, "O44": -0.89}, "work_function_eV": {"clean": 5.29, "with_it": 3.63}, "d_band_centre_of_the_bonded_atoms_when_clean_eV": -1.46, "largest_move_of_a_slab_atom_Å": 0.16, "wavenumbers_cm-1": "217i 27 41 55 56 66 79 97 109 123 132 145 161 168 171 176 187 192 201 211 219 220 227 239 241 243 247 261 261 264 273 296 298 299 324 339 361 398 410 414 432 433 438 447 482 498 519 533 545 569 586 599 614 632 655 662 668 755 777 778 815 840 854 863 915 925 937 939 965 983 987 992 999 1002 1006 1009 1010 1012 1048 1091 1106 1136 1176 1193 1204 1250 1257 1262 1319 1325 1336 1338 1347 1350 1356 1364 1387 1392 1398 1407 1411 1413 1417 1419 1421 1424 1425 1429 1441 1486 1514 2820 2845 2889 2895 2906 2939 2947 2952 2953 2978 3006 3011 3012 3015 3027 3028 3029 3036 3055 3056 3106", "structure_Å": "Ru1 0.00 0.00 2.25; C2 -2.84 4.98 3.82; H3 -2.25 4.55 4.64; H4 -3.91 4.84 4.02; H5 -2.62 6.05 3.76; C6 -2.45 4.34 2.49; O7 -1.18 4.50 2.15; C8 -3.03 2.92 2.13; H9 -4.09 2.89 2.47; C10 -2.31 1.84 2.86; C11 -2.01 1.90 4.32; H12 -2.82 2.40 4.86; H13 -1.08 2.47 4.48; H14 -1.85 0.88 4.71; O15 -1.92 0.78 2.24; C16 -0.30 -4.23 3.20; H17 0.48 -4.62 2.52; H18 -1.27 -4.45 2.70; H19 -0.24 -4.77 4.15; C20 -0.12 -2.76 3.38; O21 -0.34 -2.02 2.33; C22 0.27 -2.26 4.63; H23 0.38 -3.01 5.41; C24 0.57 -0.94 5.00; C25 1.03 -0.65 6.41; H26 1.06 -1.55 7.03; H27 0.36 0.09 6.87; H28 2.04 -0.20 6.37; O29 0.51 0.10 4.24; C30 3.95 -0.44 3.11; H31 4.11 -1.51 2.89; H32 3.47 -0.36 4.10; H33 4.93 0.05 3.14; C34 3.07 0.19 2.05; O35 1.89 -0.58 1.84; C36 2.87 1.65 2.16; H37 3.75 2.14 2.59; C38 1.70 2.47 2.21; C39 1.78 3.78 2.96; H40 1.06 4.52 2.57; H41 2.80 4.20 2.91; H42 1.51 3.60 4.02; O43 0.40 2.01 2.12; O44 -3.18 5.35 1.40; Ru(s) -1.69 0.14 0.12; Ru(s) 1.15 0.00 -0.04; Ru(s) -1.53 4.75 0.10; Ru(s) -3.03 2.49 0.01; Ru(s) -0.31 -2.28 0.07; Ru(s) 3.81 0.11 0.02; Ru(s) 2.48 2.48 0.08; Ru(s) -0.20 2.45 0.02; Ru(s) -4.46 4.76 0.00; Ru(s) -2.99 7.15 0.06"}}, "notes": ["Ru(acac)3* is taken as it lands from the gas, with no full bond from its Ru to the slab. A form with one may be much lower, and may be the one in which it lands on another face.", "Whatever has over nine atoms other than H is in a wider cell than the rest. Each energy is taken against its own cell's clean slab."], "notes_on_the_results": {"doubts": ["The minimum just before the top, with the reactants side by side, lies 1.12 eV below them apart, so the barrier from there is that much higher."]}, "run_times": ["a search for a fragment's poses with the learned potential PET-MAD (143 atoms): 813 s on 16 vCPUs (AMD EPYC).", "a search for a step's saddles with the learned potential PET-MAD (144 atoms): 6,162 s on 16 vCPUs (AMD EPYC).", "rev-vdW-DF2 search for a saddle and its ends in our DFT code, with the learned potential PET-MAD choosing the steps (144 atoms): 3,136 s on 16 vCPUs (AMD EPYC).", "rev-vdW-DF2 relaxation of a slab in our DFT code (100 atoms): 82 s on 16 vCPUs (AMD EPYC).", "rev-vdW-DF2 single point on a slab in our DFT code, with a search for lower electronic states, 2 runs (100 atoms): 43 to 1,062 s each on 16 vCPUs (AMD EPYC).", "r²SCAN+rVV10 single point on a slab in our DFT code, with a search for lower electronic states, 2 runs (100 to 144 atoms): 330 to 608 s each on 16 vCPUs (AMD EPYC).", "optB88-vdW single point on a slab in our DFT code, with a search for lower electronic states, 2 runs (100 to 144 atoms): 94 to 238 s each on 16 vCPUs (AMD EPYC).", "RPBE single point on a slab in our DFT code, with a search for lower electronic states, 2 runs (100 to 144 atoms): 73 to 104 s each on 16 vCPUs (AMD EPYC).", "searches for saddles and their ends with a learned potential, and not DFT (144 atoms): 30 s on one shared H100.", "a run of our DFT code that needed more memory (144 atoms): 316 s on 16 vCPUs (AMD EPYC).", "rev-vdW-DF2 single point on a slab in our DFT code, with a search for lower electronic states (144 atoms): 804 s on 32 vCPUs (AMD EPYC).", "rev-vdW-DF2 force constants of an adsorbate by finite differences in our DFT code, 8 runs (144 atoms): 1,427 to 2,495 s each on 16 vCPUs (AMD EPYC)."]}